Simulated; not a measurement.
{"formula": "RePO5", "space_group": "C2/c", "property": "refractive index and optical absorption", "method": {"name": "r²SCAN by independent particles, moved to HSE06's gap, without excitons, local fields, phonons or spin–orbit coupling", "program": "dft", "known_error": "In our test on PbTe, whose gap spin–orbit coupling nearly closes, this method falsely made it a solar cell of 28% efficiency."}, "notes": ["Spin–orbit coupling, which is left out, may change the gap and this spectrum.", "The onsets share the error of HSE06's gap. In our one test on a magnet of a 4d or 5d metal HSE06's gap was about 2 eV wider than the measured one, and in 44 magnetic insulators of 3d metals it missed by 0.7 eV on average.", "Coordinates of k are in the reciprocal axes of the conventional cell.", "The remaining notes are on the crystal's structure and ground state.", "The magnetic orders were compared without spin–orbit coupling, which is strong on Re, and can change which is lowest.", "r²SCAN can choose the wrong magnetic order, or give one to a crystal that really has none."], "caution": "Some of these results are doubtful; see the notes after them.", "values": {"refractive_index_at_long_wavelengths": 2.96, "electronic_permittivity": 8.88, "refractive_index_at_589_nm": 3.52, "refractive_index_at_589_nm_by_polarisation": {"nearly perpendicular to the ab plane": 2.5, "along b": 3.54, "at 6° from a": 4.52}, "birefringence_at_long_wavelengths": 0.873, "birefringence_at_589_nm": 2.022, "abbe_number": null, "onset_of_direct_absorption_at_1_per_μm_eV": 1.14, "onset_above_band_gap_eV": 0.08, "onset_of_direct_absorption_at_10_per_μm_eV": 1.19, "direct_absorption_at_589_nm_per_μm": 23, "efficiency_of_an_ideal_solar_cell_0.5_μm_thick_by_direct_absorption_percent": 30.3}, "structure": {"cell": {"a": 12.215, "b": 12.767, "c": 5.254, "beta": 90.1}, "sites": [["Re", "8f", 0.1489, 0.0971, 0.2526], ["P", "8f", 0.1187, 0.2718, 0.7712], ["O", "4e", 0, 0.0794, 0.25], ["O", "4e", 0, 0.6767, 0.25], ["O", "8f", 0.1299, 0.2291, 0.0397], ["O", "8f", 0.1294, 0.1903, 0.5671], ["O", "8f", 0.1679, 0.0142, 0.9729], ["O", "8f", 0.1931, 0.3661, 0.7315]], "relaxed_in": "r²SCAN", "starting_structure": "a calculated one from the Materials Project"}, "ground_state": {"method": "r²SCAN", "program": "dft", "energy_above_hull_meV_per_atom": 0, "magnetic_order": "antiferromagnetic"}, "notes_on_the_results": {"notes": ["Spin–orbit coupling takes much of r²SCAN's gap, so this spectrum, which lacks it, may be far from the real one.", "Every transition is moved up by 0.87 eV, which makes the least direct gap 1.14 eV, as in HSE06. The band gap in HSE06 is 1.06 eV, and without phonons nothing is absorbed between the two.", "The transition across r²SCAN's least direct gap, at the zone-boundary point k = (0.5, 0.5, −0.5), is weak: its Kane energy 2|p|²/m is 0.05 eV, as a mean over polarisations. No transition at that point up to 3.0 eV higher has a mean Kane energy of 1 eV. But absorption is strong just above that gap, so the transition across the least direct gap doesn't describe the edge.", "The polarisations' onsets lie close together: their spread, from where one reaches 1 per μm to where all do, is 0.03 eV.", "Up to 8 eV, the mean ε₂, smoothed, has peaks of 9.0 at 1.3 eV, 21 at 2.5 eV, 1.6 at 3.7 eV and 4.5 at 5.7 eV.", "Light of 589 nm lies above the direct gap, so the index there is the real part of a complex one, which we haven't tested and which can change fast with the wavelength. The mean index doesn't rise from 656 nm to 486, where it is 3.90 and 3.21, so it has no Abbe number.", "The mean indices, the absorption, its onsets and the efficiency are from n and k averaged over the three principal polarisations, whose permittivities are the eigenvalues of the complex tensor. The electronic permittivity is the mean of those eigenvalues in the static limit, and so needn't be the mean index squared. At 589 nm the three polarisations have indices of 2.56, 3.54 and 4.47, and coefficients 4πk/λ of 51, 7.1 and 9.0 per μm. The principal polarisations aren't all linear here, so their indices differ from those of linear ones, which give the birefringence. Where the polarisations differ much, a real film or powder can be far from their mean, depending on its grains' size and orientation.", "Sunlight (AM1.5G) offers 45.1 mA/cm² above the band gap of 1.06 eV, of which a film 500 nm thick on a mirror, with no reflection at its front, absorbs 42.7 by direct transitions. With only the radiative loss of a perfect absorber with that gap, a film's efficiency would be 30.3%. That is as uncertain as the absorption near the edge.", "At photon energies where a polarisation has a negative ε₁ and an ε₂ under 0.05, it reflects light and hardly absorbs it, so its k counts as zero in the absorption, the onsets and the efficiency.", "The shift exceeds the gap that it corrects, so the strength of the absorption near the edge is uncertain. Where that absorption is strong, the index is uncertain too, even at long wavelengths. In a magnet one shift for all transitions is crude, and those within an ion's own shell, which colour many such crystals, are missing. If p, d or f levels of Re form a band edge, spin–orbit coupling mixes them, which can brighten a weak or forbidden transition, though not one that parity forbids.", "HSE06 can hold up moments and open a false gap in a compound of a 4d or 5d metal that is really a metal, as many ruthenates and molybdates are.", "The remaining notes are on the crystal's structure and ground state.", "Without a U, the gap in r²SCAN of a compound with moments on an open d shell can be several times too narrow.", "Spin–orbit coupling takes the ground state's largest spin moment from 0.31 to 0.19 μB."]}, "run_times": {"this_property": ["HSE06 single point (28 atoms, 16 k-points, spin-polarised): 82 s on 16 vCPUs (AMD EPYC).", "r²SCAN single point with independent-particle optics, 2 runs (28 atoms, 216 k-points, spin-polarised): 5.5 min (1 k-point for the optics, 53 empty bands) and 1.9 h (107 empty bands) on 16 vCPUs.", "Together these used 32 vCPU-hours."]}}